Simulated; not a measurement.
{"formula": "RbGaI2", "space_group": "R-3m", "property": "band gap", "method": {"name": "HSE06, without phonons or spin–orbit coupling, but for the values that name the coupling", "program": "dft", "known_error": "In our tests on 31 oxides and halides of Zn, Cd, Ga, In, Ge, Sn or Sb, HSE06's gap was nearly always narrower than the measured one, by 0.55 eV on average."}, "notes": ["HSE06's band edges were sought on its k-mesh, at points where the ground state's bands lie at or near their edges, and where its own levels pointed to a narrower gap. So a place that symmetry doesn't fix is usually taken from those bands, and is only rough.", "The change that spin–orbit coupling makes to the gap is from HSE06 made self-consistent with it.", "Coordinates of k are in the reciprocal axes of the conventional cell."], "structure": {"cell": {"a": 4.868, "c": 24.285}, "sites": [["Rb", "3a", 0, 0, 0], ["Ga", "3b", 0, 0, 0.5], ["I", "6c", 0, 0, 0.2404]], "relaxed_in": "r²SCAN+rVV10", "starting_structure": "a calculated one from the Alexandria database"}, "values": {"band_gap_eV": 3.4, "gap_type": "indirect", "valence_top_at": "near k = (0.32, 0.36, 0.5)", "conduction_bottom_at": "zone-boundary point k = (0, 0, 1.5)", "least_direct_gap_eV": 3.56, "least_direct_gap_at": "zone-boundary point k = (0, 0, 1.5)", "band_gap_with_spin_orbit_eV": 3.34, "least_direct_gap_with_spin_orbit_eV": 3.44}, "ground_state": {"method": "r²SCAN+rVV10", "program": "dft", "energy_above_hull_meV_per_atom": 130, "band_gap_eV": 2.94, "band_gap_with_spin_orbit_eV": 2.89, "magnetic_order": "none"}, "run_times": {"this_property": ["HSE06 single point with band energies, 2 runs (4 atoms): 13 s (25 k-points, bands at 2 k-points) and 14 s (64 k-points, bands at 4 k-points) on 16 vCPUs (Intel Xeon).", "HSE06+SOC single point with band energies (4 atoms, 25 k-points, bands at 2 k-points): 44 s on 16 vCPUs (Intel Xeon).", "Together these used 19 vCPU-minutes."]}}